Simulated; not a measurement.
{"formula": "Ag3TaTe4", "space_group": "P-43m", "property": "electric field gradients and quadrupole couplings", "method": {"name": "r²SCAN+rVV10", "program": "dft", "known_error": "In our tests on 74 crystals, 83 quadrupole couplings of various elements lay typically 10% from the measured ones, and within 25% four times in five, though small ones can be far off."}, "notes": ["The gradients are for atoms at rest. Vzz is the tensor's principal value of largest size.", "Spin–orbit coupling is left out, which can move the gradients at and beside Ta and Te. In our tests it moved some heavy elements' by next to nothing, and Bi's in Bi₂Se₃ by over half.", "The remaining notes are on the crystal's structure and ground state.", "r²SCAN+rVV10 puts Cu's and Ag's filled d levels too high, so such a compound's gap is typically 0.6 to 1.1 eV too narrow, and can close.", "With spin–orbit coupling a gap in r²SCAN+rVV10 is usually too narrow, so it needn't be nearer the real one than the gap without."], "structure": {"cell": {"a": 6.353}, "sites": [["Ag", "3c", 0, 0.5, 0.5], ["Ta", "1b", 0.5, 0.5, 0.5], ["Te", "4e", 0.2548, 0.2548, 0.2548]], "relaxed_in": "r²SCAN+rVV10", "starting_structure": "a calculated one from the Alexandria database"}, "values": {"sites": {"Ag": {"Vzz_1e21_V_per_m2": -4.1, "asymmetry": 0.0, "Vzz_axis": "along ⟨100⟩"}, "Ta": {"Vzz_1e21_V_per_m2": 0.0}, "Te": {"Vzz_1e21_V_per_m2": -6.59, "asymmetry": 0.0}}}, "ground_state": {"method": "r²SCAN+rVV10", "program": "dft", "energy_above_hull_meV_per_atom": 0, "magnetic_order": "none"}, "notes_on_the_results": {"notes": ["Among the atoms of Ag, Vzz lies along 3 different directions.", "By Löwdin's projections, Ag's d orbitals hold 9.83 electrons, and dxy + dx²−y² − (dxz + dyz)/2 − dz² is +0.02, with z along the axis of Vzz. These counts move charge from anions to cations, so they compare only between sites with like neighbours, and to about 0.03 electron. A positive imbalance makes Vzz more positive, but uneven p orbitals, which aren't counted, often outweigh it."]}, "run_times": {"this_property": ["r²SCAN+rVV10 single point with electric field gradients (8 atoms, 256 k-points): 16 s on 4 vCPUs (AMD EPYC).", "r²SCAN+rVV10 single point (8 atoms, 256 k-points): 20 s on 4 vCPUs (AMD EPYC).", "Together these used 2.4 vCPU-minutes."]}}